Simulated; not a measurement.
{"formula": "Mn2Ru(CN)6", "space_group": "P-31m", "property": "lattice thermal conductivity", "of": {"temperature_K": 600}, "method": {"name": "the phonons' Boltzmann equation with three-phonon, four-phonon and isotope scattering but none by spins, and wave-like tunnelling between branches, on forces from r²SCAN", "program": "The DFT code, phono3py 4.13 and FourPhonon 1.3, with our own scripts for the force constants", "known_error": "In our tests near 300 K, some in PBEsol, crystals that were too anharmonic for this method or had imaginary modes came out at 0.3 to 4 times the measured value."}, "notes": ["The crystal is taken as perfectly ordered, and any mixing of its elements on one kind of site, as in a solid solution, would usually lower the conductivity, and greatly if their masses differ widely.", "The forces are those of the antiferromagnetic state that was calculated, at 0 K. Heat that the spins carry is left out, and so is their scattering of phonons. That scattering would lower the lattice's part, above all where the spins are disordered. In our test at 300 K, MnF₂, MnO and MnTe, and NiO and Fe₂O₃ with a U, came out at 0.7 to 1.4 times their measured conductivities, but Cr₂O₃ at 3.4 times.", "Wavevectors q are in the reciprocal axes of the conventional cell.", "The remaining notes are on the crystal's structure and ground state.", "r²SCAN can choose the wrong magnetic order, or give one to a crystal that really has none."], "caution": "Some of these results are doubtful; see the notes after them.", "structure": {"cell": {"a": 6.022, "c": 6.742}, "sites": [["Mn", "2c", "1/3", "2/3", 0], ["Ru", "1b", 0, 0, 0.5], ["C", "6k", 0.2577, 0, 0.3133], ["N", "6k", 0.3885, 0, 0.1842]], "relaxed_in": "r²SCAN", "starting_structure": "a calculated one from the Open Quantum Materials Database"}, "values": {"conductivity_W_per_m_K": null}, "ground_state": {"method": "r²SCAN", "program": "dft", "energy_above_hull_meV_per_atom": 149, "magnetic_order": "antiferromagnetic"}, "notes_on_the_results": {"notes": ["The conductivity isn't settled, since the calculation gives its phonons a mean width of 16.0% of their frequencies, counting none as over 100%, which is too wide for the method, whose limit is 8%. That width may be the method's error, since the crystal has stiff bonds, with phonons up to 2147 cm⁻¹, and where such bonds swing, as in a molecular ion, this method can overstate four-phonon scattering. Without four-phonon scattering, whose calculated rates are unsure once they are so high, the mean width would be 5.3%. The fitted force constants give no imaginary phonon.", "The solution itself came to 1.45 W/(m K), as a mean over directions. That and the figures below may be far off, and count as no values. In our tests, crystals that were too anharmonic mostly came out at 0.4 to 0.9 times their measured conductivities, but CuI at 4 times. The force constants were fitted to the forces in 44 randomly displaced supercells, with Born charges found by perturbation theory with PBEsol+U, on the crystal as relaxed in that, with a U of 3.9 eV on Mn.", "By direction, the solution came to 1.33 W/(m K) in the plane of a and b, and 1.67 along c.", "The heat capacity is 2.47 MJ/(m³ K). In displacements as large as classical thermal motion's, the cubic forces are 22% of the harmonic ones. The strongest bonds set that figure, which says little of a loosely held atom. Over all the modes, most of which carry little heat, the phonons' widths are on average 16.0% of their frequencies, and would be 5.3% without four-phonon scattering. Four-phonon collisions make 48% of the scattering of those that carry the heat.", "Half of the heat is carried by phonons below 51 cm⁻¹, and nine tenths below 146, in a spectrum that reaches 2147 and whose widest gap runs from 594 to 2046. Half is carried by free paths of over 7.5 nm, in modes that hold 0.59% of the heat capacity. Half is carried by phonons that are faster than 3.2 km/s, and half by those that live longer than 1.9 ps. These medians follow whichever modes still carry the heat, so more scattering can raise them.", "By frequency, in steps of 25 cm⁻¹ from zero, the shares of the heat are 6, 42, 23, 11, 5, 3, 3, 1 and 1%, with 5% above 225. By branch, counted from the lowest at each wavevector, the first 6 carry 24, 35, 22, 3, 2 and 2%, and the other 39 together 12%.", "These are the 8 modes with the largest shares of the heat on this mesh of 567 wavevectors, each with its number of equivalent wavevectors, its frequency, speed and lifetime, and their joint share: branch 3 at q = (1/9, 0, 0), ×6, 39 cm⁻¹, 5.3 km/s, 7.1 ps, 8.7%; branch 2 at q = (1/9, 0, 1/7), ×12, 35 cm⁻¹, 4.1 km/s, 6.8 ps, 8.7%; branch 2 at q = (1/9, 0, 0), ×6, 30 cm⁻¹, 4.2 km/s, 8.9 ps, 6.7%; branch 1 at q = (1/9, 0, 0), ×6, 18 cm⁻¹, 2.6 km/s, 12 ps, 3.5%; branch 3 at q = (1/9, 0, 1/7), ×12, 65 cm⁻¹, 5.7 km/s, 1.4 ps, 3.4%; branch 1 at q = (1/9, 0, 1/7), ×12, 25 cm⁻¹, 2.5 km/s, 5.4 ps, 2.7%; branch 2 at q = (2/9, 0, 1/7), ×12, 47 cm⁻¹, 3.2 km/s, 3.5 ps, 2.2%; branch 3 at q = (1/9, 1/9, 0), ×6, 67 cm⁻¹, 5.3 km/s, 2.1 ps, 2.0%. The modes nearest Γ also stand for the longer waves that the mesh misses, so their shares, and those of the lowest frequencies, depend on the mesh. The four-phonon rates are sampled at random, so the lifetime and share of a mode that is scattered mostly that way can be far off.", "It would be 75% higher without four-phonon scattering, the same with one isotope of each element, and the same by relaxation times. Tunnelling between modes gives 42% of it, or 0.61 W/(m K), which is left out of the shares of the heat above. Our own correction for the longest sound waves, which phono3py's mesh samples poorly, gives 9% of the conductivity. In grains of 100 nm, whose walls scatter every phonon, it is 1.34 W/(m K), or 92% as much. That includes 0.61 W/(m K) of tunnelling, which was calculated again with the walls' scattering added to the modes' widths. Of the heat in those grains, tunnelling aside, half is carried below 60 cm⁻¹ and nine tenths below 160, and the lowest three branches carry 79%. With tunnelling, the conductivity within such a grain is 1.21 W/(m K) along a, 1.21 along b and 1.58 along c. Tunnelling isn't calculated again for the mean values without four-phonon scattering and with one isotope of each element, but is held at 0.61 W/(m K).", "By the fitted force constants, the lowest optical mode at Γ is 122 cm⁻¹, with 64% of its kinetic energy on N and 28% on C; and the lowest mode of the waves that double the cell, at L, is 65 cm⁻¹, with 37% of its kinetic energy on Ru, 30% on Mn, 17% on C and 16% on N. A mode can be low because its atoms are heavy, so these shares needn't show which atom is held most loosely.", "At 600 K its phonons are strongly damped. Heat then also shifts their frequencies, which is left out, and can change the value by a third or more. The widths and the four-phonon share may be too high, and the conductivity too low, since the crystal has stiff bonds, with phonons up to 2147 cm⁻¹, and where such bonds swing, as in a molecular ion, this method can overstate four-phonon scattering.", "A separate calculation of its harmonic spectrum, by frozen waves, found no imaginary mode at its own wavevectors.", "The remaining notes are on the crystal's structure and ground state.", "Without a U, the gap in r²SCAN of a compound with moments on an open d shell can be several times too narrow."]}, "run_times": {"this_property": ["Drawing of randomly displaced supercells: 2 s on 4 vCPUs (AMD EPYC).", "r²SCAN single point, 8 runs (spin-polarised): from 12 s (120 atoms, 2 k-points) to 60 s (150 atoms, 6 k-points) on 16 vCPUs, summing to 4.0 min.", "r²SCAN single point, 30 runs (spin-polarised): from 22 s (90 atoms, 2 k-points) to 3.0 min (150 atoms, 2 k-points) on 4 vCPUs, summing to 41 min.", "r²SCAN single point, 10 runs (spin-polarised): from 3 s (120 atoms, 2 k-points) to 4 s (150 atoms, 6 k-points) on one H100 GPU, summing to 34 s.", "PBEsol+U single point, 2 runs (30 atoms, spin-polarised): 20 s (32 k-points) and 52 s (108 k-points) on 4 vCPUs (Intel Xeon Platinum 8488C).", "PBEsol+U relaxation (30 atoms, 32 k-points, spin-polarised, 6 steps): 33 s on 4 vCPUs (Intel Xeon Platinum 8488C).", "PBEsol+U single point with band energies (30 atoms, 108 k-points, bands at 38 k-points, spin-polarised): 4 s on one H100 GPU.", "PBEsol+U single point with band energies (30 atoms, 108 k-points, bands at 22 k-points, spin-polarised): 1.9 min on 4 vCPUs (AMD EPYC 7R13).", "PBEsol+U DFPT permittivity and Born charges with their ground state (30 atoms, 32 k-points, spin-polarised): 13 min on 4 vCPUs (Intel Xeon 6975P-C).", "phono3py and FourPhonon, phonon Boltzmann transport with three-phonon scattering and randomly sampled four-phonon processes, after a fit of force constants to given forces (15 atoms, 567 three-phonon q-points): 3.2 min on 16 vCPUs (AMD EPYC).", "Together these used 5.8 vCPU-hours and 38 s of an H100."]}}